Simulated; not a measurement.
{"formula": "KNaTeCl6", "space_group": "P312", "property": "spin–orbit splittings at the band edges", "method": {"name": "r²SCAN with spin–orbit coupling", "program": "dft", "known_error": "In our tests on 11 semiconductors with no atom heavier than tellurium, r²SCAN's split-off energies were typically 5% under the measured ones (in Carrier and Wei, arXiv:cond-mat/0403409), while its gaps are usually too narrow, and its spin splittings have had only one test against measurement (Sakano et al., arXiv:1205.3005)."}, "notes": ["The bands, and so the gap, were made self-consistent with spin–orbit coupling, with no atom moved.", "Coordinates of k are in the reciprocal axes of the conventional cell.", "The remaining notes are on the crystal's structure and ground state.", "The gap of a halide in r²SCAN+rVV10 is typically 25 to 35% too narrow, by our tests.", "With spin–orbit coupling a gap in r²SCAN+rVV10 is usually too narrow, so it needn't be nearer the real one than the gap without."], "structure": {"cell": {"a": 6.933, "c": 6.478}, "sites": [["K", "1a", 0, 0, 0], ["Na", "1d", "1/3", "2/3", 0.5], ["Te", "1f", "2/3", "1/3", 0.5], ["Cl", "6l", 0.3772, 0.0222, 0.7282]], "relaxed_in": "r²SCAN+rVV10", "starting_structure": "a calculated one from the Alexandria database"}, "values": {"r²SCAN_gap_without_the_coupling_eV": 3.3, "r²SCAN_gap_with_the_coupling_eV": 2.93, "valence_top_at": "A", "conduction_bottom_at": "near k = (0.33, 0.33, 0.25)", "valence_spin_splitting_meV": 0, "valence_spin_splitting_coefficient_α_eV_Å": "under 0.05", "conduction_spin_splitting_meV": 180}, "ground_state": {"method": "r²SCAN+rVV10", "program": "dft", "energy_above_hull_meV_per_atom": 28, "magnetic_order": "none"}, "notes_on_the_results": {"notes": ["Without the coupling, neither edge is a threefold level that lies clear of the other bands, so no split-off energy is given.", "Spins at the valence edge: the band's two branches lie within 1 meV of each other. Near A they have no splitting that is linear in k, or one with a coefficient under 0.05 eV Å. The fit gives about 0.021, which is too small to be resolved here.", "Spins at the conduction edge: the band's two branches lie 177 meV apart, with their spins along [0 0 1]. The edge is a valley away from the k-points at which time reversal makes them meet, so it has no linear coefficient. Of such points the band comes nearest to the edge at A, 71 meV higher, near which its branches part by 2αk, with α of 0.22 eV Å along [0 0 1] and 0.12 across it."]}, "run_times": {"this_property": ["r²SCAN single point, 2 runs (9 atoms): 11 s (4×4×4 k-mesh) and 20 s (150 k-points) on 4 vCPUs (Intel Xeon).", "r²SCAN single point with band energies, 2 runs (9 atoms, 4×4×4 k-mesh): 15 s (bands at 16 k-points) and 23 s (bands at 49 k-points) on 4 vCPUs (Intel Xeon).", "r²SCAN+SOC single point with band energies (9 atoms, 4×4×4 k-mesh, with a search for the band edges over many further k-points): 34 s on 16 vCPUs (Intel Xeon).", "Together these used 14 vCPU-minutes."]}}